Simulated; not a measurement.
{"material": "amorphous Y₀.₈Ta₀.₂O₁.₀₃N₀.₄₄ on 4H-SiC", "family": "amorphous insulators on GaN and silicon carbide", "design": {"channel": "4H-SiC", "host": "Y", "guest": "Ta", "share": 0.2, "nitrogen": 0.3}, "what": "one periodic stack of amorphous Y₀.₈Ta₀.₂O₁.₀₃N₀.₄₄ and 4H-SiC(0001), with two interfaces", "formula": "Ta8Y31C120H24N21O47Si120", "method": "Quenched from the melt with the learned potential PET-MAD, and partly relaxed in r²SCAN with the channel's inner planes held. The barriers use this stack's line-up, HSE06 edges for the channel, and dielectric-dependent PBE0 edges for the vibrating glass. The channel is two mirrored halves, whose backs are capped with hydrogen and face each other across a gap.", "check_against_measurements": {"summary": "Barriers for holes were compared with 18 photoemission values from three groups, mostly of simple oxides on GaN. A change of insulator within one group's values was 0.63 eV off, against 1.03 eV for predicting no change, but among the metal oxides alone it was hardly better than predicting no change. Barriers for electrons failed the same check (1.6 eV off, no better than no change), and oxynitrides, the interface's own dipole and the other properties are unchecked.", "properties": {"barrier for holes": {"bar": "missed, with an error in a change of 0.63 eV, where 0.5 was allowed and predicting no change gives 1.03", "least_change_taken_as_resolved": "0.65 eV"}}, "failed": {"barrier for electrons": "an error in a change of 1.63 eV, against a bar of 0.50 and 1.60 for predicting no change"}}, "known_limit": "Against 12 measured cases on GaN and SiC, ten of this method's conduction edges were within about 0.8 eV, as often high as low. MgO's was about 3 eV too low, and that of an oxide of Al and Ti 1.5 eV too high. So a change in the barrier for electrons between insulators was no better than predicting none.", "caveats": ["By our own rule, a cell is partly crystallised if its cations' strongest Bragg peak is over half a perfect crystal's. Glassy ones have 0.15 to 0.4 of it, and some lie between.", "The hybrid's gaps of these glasses can miss those of real films by about 2 eV either way. Silica's is 9.9 eV against a measured 8.9 (Afanas'ev and Stesmans, 2000), and MgO's barriers on GaN are 2.3 eV for holes and 0.1 for electrons, against a measured 1.2 and 2.8 (Supardan and colleagues, 2019)."], "quench_ps": 13.8, "partly_crystallised": false, "strongest_bragg_peak_of_the_cations": 0.324, "barriers_ev": {"electrons": -0.722, "holes": 1.812}, "r2scan_gap_at_one_k_point_ev": 0.396, "largest_force_left_ev_angstrom": 0.565, "structure_from_learned_potential": {"lattice_angstrom": [[9.228, 5.328, 0.0], [-9.228, 5.328, 0.0], [0.0, 0.0, 47.318]], "sites_fractional": [["Si", 0.0073, 0.5109, 0.5807], ["Si", 0.1709, 0.8337, 0.5695], ["Si", 0.9996, 0.006, 0.58], ["Si", 0.1703, 0.338, 0.5828], ["Si", 0.3405, 0.673, 0.5776], ["Si", 0.3256, 0.1608, 0.5794], ["Si", 0.5, 0.5032, 0.5798], ["Si", 0.6652, 0.8399, 0.582], ["Si", 0.5003, 0.0014, 0.5778], ["Si", 0.6583, 0.3309, 0.5793], ["Si", 0.8326, 0.6644, 0.5824], ["Si", 0.8346, 0.1779, 0.5804], ["C", 0.1721, 0.6682, 0.5637], ["C", 0.3361, 0.003, 0.5641], ["C", 0.1649, 0.1689, 0.5662], ["C", 0.3346, 0.5027, 0.5662], ["C", 0.5039, 0.8382, 0.5648], ["C", 0.4934, 0.3322, 0.5662], ["C", 0.6692, 0.6717, 0.5676], ["C", 0.8327, 0.005, 0.5674], ["C", 0.6652, 0.1686, 0.5657], ["C", 0.8318, 0.4997, 0.567], ["C", 0.0012, 0.835, 0.567], ["C", 0.0044, 0.3403, 0.567], ["Si", 0.1673, 0.6654, 0.5244], ["Si", 0.3347, 0.0014, 0.5245], ["Si", 0.1661, 0.1681, 0.5265], ["Si", 0.3332, 0.4997, 0.5264], ["Si", 0.5017, 0.8341, 0.5256], ["Si", 0.4986, 0.3336, 0.5263], ["Si", 0.667, 0.6675, 0.5271], ["Si", 0.8331, 0.0012, 0.5269], ["Si", 0.6672, 0.1673, 0.526], ["Si", 0.8324, 0.4994, 0.5269], ["Si", 0.9989, 0.8334, 0.5257], ["Si", 0.0009, 0.3344, 0.527], ["C", 0.1667, 0.5, 0.5128], ["C", 0.3333, 0.8333, 0.5128], ["C", 0.1667, 1.0, 0.5128], ["C", 0.3333, 0.3333, 0.5128], ["C", 0.5, 0.6667, 0.5128], ["C", 0.5, 0.1667, 0.5128], ["C", 0.6667, 0.5, 0.5128], ["C", 0.8333, 0.8333, 0.5128], ["C", 0.6667, 1.0, 0.5128], ["C", 0.8333, 0.3333, 0.5128], ["C", 0.0, 0.6667, 0.5128], ["C", 0.0, 0.1667, 0.5128], ["Si", 0.1667, 0.5, 0.4727], ["Si", 0.3333, 0.8333, 0.4727], ["Si", 0.1667, 1.0, 0.4727], ["Si", 0.3333, 0.3333, 0.4727], ["Si", 0.5, 0.6667, 0.4727], ["Si", 0.5, 0.1667, 0.4727], ["Si", 0.6667, 0.5, 0.4727], ["Si", 0.8333, 0.8333, 0.4727], ["Si", 0.6667, 1.0, 0.4727], ["Si", 0.8333, 0.3333, 0.4727], ["Si", 0.0, 0.6667, 0.4727], ["Si", 0.0, 0.1667, 0.4727], ["C", 0.1667, 0.6667, 0.4594], ["C", 0.3333, 0.0, 0.4594], ["C", 0.1667, 0.1667, 0.4594], ["C", 0.3333, 0.5, 0.4594], ["C", 0.5, 0.8333, 0.4594], ["C", 0.5, 0.3333, 0.4594], ["C", 0.6667, 0.6667, 0.4594], ["C", 0.8333, 0.0, 0.4594], ["C", 0.6667, 0.1667, 0.4594], ["C", 0.8333, 0.5, 0.4594], ["C", 0.0, 0.8333, 0.4594], ["C", 0.0, 0.3333, 0.4594], ["Si", 0.1667, 0.6667, 0.4195], ["Si", 0.3333, 0.0, 0.4195], ["Si", 0.1667, 0.1667, 0.4195], ["Si", 0.3333, 0.5, 0.4195], ["Si", 0.5, 0.8333, 0.4195], ["Si", 0.5, 0.3333, 0.4195], ["Si", 0.6667, 0.6667, 0.4195], ["Si", 0.8333, 0.0, 0.4195], ["Si", 0.6667, 0.1667, 0.4195], ["Si", 0.8333, 0.5, 0.4195], ["Si", 0.0, 0.8333, 0.4195], ["Si", 0.0, 0.3333, 0.4195], ["C", 1.0, 0.5, 0.4063], ["C", 0.1667, 0.8333, 0.4063], ["C", 0.0, 0.0, 0.4063], ["C", 0.1667, 0.3333, 0.4063], ["C", 0.3333, 0.6667, 0.4063], ["C", 0.3333, 0.1667, 0.4063], ["C", 0.5, 0.5, 0.4063], ["C", 0.6667, 0.8333, 0.4063], ["C", 0.5, 1.0, 0.4063], ["C", 0.6667, 0.3333, 0.4063], ["C", 0.8333, 0.6667, 0.4063], ["C", 0.8333, 0.1667, 0.4063], ["Si", 1.0, 0.5, 0.3663], ["Si", 0.1667, 0.8333, 0.3663], ["Si", 0.0, 0.0, 0.3663], ["Si", 0.1667, 0.3333, 0.3663], ["Si", 0.3333, 0.6667, 0.3663], ["Si", 0.3333, 0.1667, 0.3663], ["Si", 0.5, 0.5, 0.3663], ["Si", 0.6667, 0.8333, 0.3663], ["Si", 0.5, 1.0, 0.3663], ["Si", 0.6667, 0.3333, 0.3663], ["Si", 0.8333, 0.6667, 0.3663], ["Si", 0.8333, 0.1667, 0.3663], ["C", 0.1667, 0.6667, 0.353], ["C", 0.3333, 0.0, 0.353], ["C", 0.1667, 0.1667, 0.353], ["C", 0.3333, 0.5, 0.353], ["C", 0.5, 0.8333, 0.353], ["C", 0.5, 0.3333, 0.353], ["C", 0.6667, 0.6667, 0.353], ["C", 0.8333, 0.0, 0.353], ["C", 0.6667, 0.1667, 0.353], ["C", 0.8333, 0.5, 0.353], ["C", 0.0, 0.8333, 0.353], ["C", 0.0, 0.3333, 0.353], ["H", 0.1667, 0.6667, 0.3304], ["H", 0.3333, 0.0, 0.3304], ["H", 0.1667, 0.1667, 0.3304], ["H", 0.3333, 0.5, 0.3304], ["H", 0.5, 0.8333, 0.3304], ["H", 0.5, 0.3333, 0.3304], ["H", 0.6667, 0.6667, 0.3304], ["H", 0.8333, 0.0, 0.3304], ["H", 0.6667, 0.1667, 0.3304], ["H", 0.8333, 0.5, 0.3304], ["H", 0.0, 0.8333, 0.3304], ["H", 0.0, 0.3333, 0.3304], ["Si", 0.009, 0.4966, 0.9992], ["Si", 0.1611, 0.8301, 0.9963], ["Si", 0.0001, 0.0037, 0.9994], ["Si", 0.1654, 0.3282, 0.001], ["Si", 0.3394, 0.6595, 0.9982], ["Si", 0.3372, 0.1721, 0.996], ["Si", 0.5045, 0.5027, 0.0081], ["Si", 0.6644, 0.8412, 0.9969], ["Si", 0.4978, 0.0006, 0.0002], ["Si", 0.6757, 0.3468, 0.9967], ["Si", 0.834, 0.6741, 0.0003], ["Si", 0.8278, 0.1667, 0.9997], ["C", 0.1723, 0.6672, 0.0118], ["C", 0.3299, 0.0008, 0.0115], ["C", 0.1699, 0.1662, 0.0131], ["C", 0.3325, 0.495, 0.0147], ["C", 0.4996, 0.8337, 0.0127], ["C", 0.5044, 0.3345, 0.0131], ["C", 0.6675, 0.6745, 0.0135], ["C", 0.8308, 0.0009, 0.013], ["C", 0.664, 0.1715, 0.0127], ["C", 0.8417, 0.5071, 0.0122], ["C", 0.0012, 0.8365, 0.0132], ["C", 0.0001, 0.3298, 0.0138], ["Si", 0.1679, 0.6677, 0.052], ["Si", 0.3317, 0.9999, 0.0519], ["Si", 0.1673, 0.1659, 0.0528], ["Si", 0.3323, 0.4992, 0.0543], ["Si", 0.5002, 0.8338, 0.0526], ["Si", 0.5005, 0.3318, 0.0533], ["Si", 0.6676, 0.6693, 0.0538], ["Si", 0.8323, 0.9999, 0.0526], ["Si", 0.6661, 0.1679, 0.0525], ["Si", 0.8353, 0.5011, 0.0524], ["Si", 0.0012, 0.834, 0.0527], ["Si", 0.9997, 0.3324, 0.0532], ["C", 0.1667, 0.5, 0.0664], ["C", 0.3333, 0.8333, 0.0664], ["C", 0.1667, 1.0, 0.0664], ["C", 0.3333, 0.3333, 0.0664], ["C", 0.5, 0.6667, 0.0664], ["C", 0.5, 0.1667, 0.0664], ["C", 0.6667, 0.5, 0.0664], ["C", 0.8333, 0.8333, 0.0664], ["C", 0.6667, 1.0, 0.0664], ["C", 0.8333, 0.3333, 0.0664], ["C", 0.0, 0.6667, 0.0664], ["C", 0.0, 0.1667, 0.0664], ["Si", 0.1667, 0.5, 0.1064], ["Si", 0.3333, 0.8333, 0.1064], ["Si", 0.1667, 1.0, 0.1064], ["Si", 0.3333, 0.3333, 0.1064], ["Si", 0.5, 0.6667, 0.1064], ["Si", 0.5, 0.1667, 0.1064], ["Si", 0.6667, 0.5, 0.1064], ["Si", 0.8333, 0.8333, 0.1064], ["Si", 0.6667, 1.0, 0.1064], ["Si", 0.8333, 0.3333, 0.1064], ["Si", 0.0, 0.6667, 0.1064], ["Si", 0.0, 0.1667, 0.1064], ["C", 0.1667, 0.6667, 0.1198], ["C", 0.3333, 0.0, 0.1198], ["C", 0.1667, 0.1667, 0.1198], ["C", 0.3333, 0.5, 0.1198], ["C", 0.5, 0.8333, 0.1198], ["C", 0.5, 0.3333, 0.1198], ["C", 0.6667, 0.6667, 0.1198], ["C", 0.8333, 0.0, 0.1198], ["C", 0.6667, 0.1667, 0.1198], ["C", 0.8333, 0.5, 0.1198], ["C", 0.0, 0.8333, 0.1198], ["C", 0.0, 0.3333, 0.1198], ["Si", 0.1667, 0.6667, 0.1596], ["Si", 0.3333, 0.0, 0.1596], ["Si", 0.1667, 0.1667, 0.1596], ["Si", 0.3333, 0.5, 0.1596], ["Si", 0.5, 0.8333, 0.1596], ["Si", 0.5, 0.3333, 0.1596], ["Si", 0.6667, 0.6667, 0.1596], ["Si", 0.8333, 0.0, 0.1596], ["Si", 0.6667, 0.1667, 0.1596], ["Si", 0.8333, 0.5, 0.1596], ["Si", 0.0, 0.8333, 0.1596], ["Si", 0.0, 0.3333, 0.1596], ["C", 1.0, 0.5, 0.1728], ["C", 0.1667, 0.8333, 0.1728], ["C", 0.0, 0.0, 0.1728], ["C", 0.1667, 0.3333, 0.1728], ["C", 0.3333, 0.6667, 0.1728], ["C", 0.3333, 0.1667, 0.1728], ["C", 0.5, 0.5, 0.1728], ["C", 0.6667, 0.8333, 0.1728], ["C", 0.5, 1.0, 0.1728], ["C", 0.6667, 0.3333, 0.1728], ["C", 0.8333, 0.6667, 0.1728], ["C", 0.8333, 0.1667, 0.1728], ["Si", 1.0, 0.5, 0.2128], ["Si", 0.1667, 0.8333, 0.2128], ["Si", 0.0, 0.0, 0.2128], ["Si", 0.1667, 0.3333, 0.2128], ["Si", 0.3333, 0.6667, 0.2128], ["Si", 0.3333, 0.1667, 0.2128], ["Si", 0.5, 0.5, 0.2128], ["Si", 0.6667, 0.8333, 0.2128], ["Si", 0.5, 1.0, 0.2128], ["Si", 0.6667, 0.3333, 0.2128], ["Si", 0.8333, 0.6667, 0.2128], ["Si", 0.8333, 0.1667, 0.2128], ["C", 0.1667, 0.6667, 0.2262], ["C", 0.3333, 0.0, 0.2262], ["C", 0.1667, 0.1667, 0.2262], ["C", 0.3333, 0.5, 0.2262], ["C", 0.5, 0.8333, 0.2262], ["C", 0.5, 0.3333, 0.2262], ["C", 0.6667, 0.6667, 0.2262], ["C", 0.8333, 0.0, 0.2262], ["C", 0.6667, 0.1667, 0.2262], ["C", 0.8333, 0.5, 0.2262], ["C", 0.0, 0.8333, 0.2262], ["C", 0.0, 0.3333, 0.2262], ["H", 0.1667, 0.6667, 0.2488], ["H", 0.3333, 0.0, 0.2488], ["H", 0.1667, 0.1667, 0.2488], ["H", 0.3333, 0.5, 0.2488], ["H", 0.5, 0.8333, 0.2488], ["H", 0.5, 0.3333, 0.2488], ["H", 0.6667, 0.6667, 0.2488], ["H", 0.8333, 0.0, 0.2488], ["H", 0.6667, 0.1667, 0.2488], ["H", 0.8333, 0.5, 0.2488], ["H", 0.0, 0.8333, 0.2488], ["H", 0.0, 0.3333, 0.2488], ["O", 0.3768, 0.9947, 0.8443], ["N", 0.1457, 0.8172, 0.9598], ["O", 0.4304, 0.4812, 0.9038], ["O", 0.8164, 0.1706, 0.9659], ["Y", 0.6721, 0.6745, 0.6423], ["Ta", 0.7532, 0.3239, 0.759], ["N", 0.67, 0.8524, 0.9598], ["Ta", 0.9455, 0.927, 0.6949], ["Y", 0.6831, 0.7676, 0.8324], ["O", 0.8279, 0.2926, 0.837], ["O", 0.1193, 0.3089, 0.8077], ["Y", 0.2663, 0.1708, 0.7187], ["O", 0.8378, 0.5141, 0.901], ["O", 0.6413, 0.4042, 0.7419], ["O", 0.9515, 0.9558, 0.8352], ["O", 0.8342, 0.1983, 0.6145], ["O", 0.9571, 0.1066, 0.6883], ["O", 0.7112, 0.1415, 0.9093], ["Y", 0.8935, 0.5469, 0.8249], ["O", 0.6361, 0.3187, 0.6134], ["Y", 0.1216, 0.899, 0.8298], ["N", 0.8194, 0.694, 0.9649], ["N", 0.0349, 0.9314, 0.7299], ["Y", 0.1825, 0.8166, 0.6974], ["O", 0.9889, 0.3741, 0.6626], ["O", 0.7561, 0.6191, 0.8444], ["O", 0.3504, 0.6922, 0.6116], ["N", 0.9863, 0.0629, 0.9094], ["O", 0.6877, 0.7247, 0.7846], ["Y", 0.3293, 0.7972, 0.9431], ["O", 0.4319, 0.3188, 0.8127], ["Ta", 0.8291, 0.8495, 0.9441], ["O", 0.7662, 0.7513, 0.6869], ["O", 0.6424, 0.1197, 0.7583], ["Ta", 0.2775, 0.8742, 0.8778], ["N", 0.8498, 0.6758, 0.6183], ["O", 0.9652, 0.6028, 0.6982], ["O", 0.7615, 0.9652, 0.8632], ["N", 0.765, 0.7742, 0.9021], ["N", 0.247, 0.5678, 0.7182], ["Y", 0.0815, 0.8448, 0.6284], ["Y", 0.5796, 0.0741, 0.7088], ["Y", 0.8725, 0.1184, 0.8226], ["O", 0.9628, 0.408, 0.7565], ["N", 0.3809, 0.7781, 0.8951], ["Y", 0.9934, 0.4187, 0.7063], ["N", 0.1682, 0.7109, 0.8486], ["O", 0.9884, 0.7369, 0.7989], ["N", 0.0863, 0.9229, 0.6713], ["O", 0.5432, 0.5815, 0.7268], ["O", 0.3083, 0.1243, 0.613], ["O", 0.6119, 0.9474, 0.8146], ["Y", 0.575, 0.2189, 0.8301], ["O", 0.3309, 0.2841, 0.6822], ["O", 0.0638, 0.3946, 0.8985], ["Y", 0.2072, 0.4969, 0.7651], ["O", 0.3702, 0.7018, 0.7816], ["Y", 0.6529, 0.5266, 0.8857], ["Y", 0.9832, 0.1724, 0.6418], ["N", 0.1796, 0.3404, 0.6188], ["Y", 0.6362, 0.9158, 0.9024], ["Y", 0.288, 0.5459, 0.8821], ["O", 0.5034, 0.5037, 0.6146], ["Ta", 0.4479, 0.6637, 0.7081], ["Y", 0.8298, 0.4288, 0.6385], ["Ta", 0.9294, 0.9274, 0.881], ["Y", 0.4247, 0.3075, 0.6413], ["O", 0.3619, 0.0338, 0.7131], ["O", 0.5949, 0.0033, 0.6672], ["Y", 0.1977, 0.5383, 0.6418], ["O", 0.6165, 0.317, 0.8686], ["N", 0.1009, 0.8962, 0.8807], ["Y", 0.7303, 0.5372, 0.7036], ["O", 0.6527, 0.4598, 0.663], ["O", 0.481, 0.9895, 0.6122], ["O", 0.0171, 0.4779, 0.965], ["N", 0.3618, 0.6342, 0.9636], ["O", 0.4926, 0.9922, 0.9653], ["N", 0.6435, 0.8474, 0.6184], ["N", 0.3547, 0.1981, 0.9599], ["Y", 0.9016, 0.5649, 0.9443], ["O", 0.7596, 0.2999, 0.7124], ["Y", 0.9415, 0.8845, 0.7733], ["Y", 0.9914, 0.2406, 0.9383], ["Y", 0.5672, 0.4875, 0.7751], ["Y", 0.3963, 0.4499, 0.9494], ["Y", 0.8394, 0.3282, 0.8836], ["O", 0.281, 0.7909, 0.6581], ["Y", 0.1758, 0.0194, 0.9346], ["O", 0.3575, 0.0048, 0.9117], ["O", 0.1765, 0.3317, 0.9662], ["O", 0.4636, 0.6757, 0.6674], ["Y", 0.6191, 0.8959, 0.7704], ["O", 0.5385, 0.8539, 0.7238], ["O", 0.4547, 0.646, 0.8448], ["Ta", 0.4928, 0.8654, 0.6395], ["O", 0.0003, 0.9988, 0.6146], ["N", 0.9958, 0.012, 0.9636], ["N", 0.0351, 0.5566, 0.6152], ["N", 0.3058, 0.34, 0.7611], ["Ta", 0.2479, 0.2465, 0.796], ["N", 0.7167, 0.3902, 0.7939], ["O", 0.167, 0.0453, 0.7915], ["Y", 0.3801, 0.7774, 0.8244], ["N", 0.6869, 0.3771, 0.9613], ["O", 0.8543, 0.0277, 0.7802], ["Y", 0.5566, 0.1774, 0.9386]]}, "structure_after_r2scan": {"lattice_angstrom": [[9.228, 5.328, 0.0], [-9.228, 5.328, 0.0], [0.0, 0.0, 47.318]], "sites_fractional": [["Si", 0.0039, 0.5049, 0.5807], ["Si", 0.17, 0.8314, 0.5687], ["Si", 0.0009, 0.0042, 0.5794], ["Si", 0.1706, 0.3366, 0.5822], ["Si", 0.3391, 0.671, 0.5777], ["Si", 0.3252, 0.1583, 0.5796], ["Si", 0.5012, 0.5025, 0.5794], ["Si", 0.6671, 0.8381, 0.5807], ["Si", 0.5012, 1.0, 0.5779], ["Si", 0.663, 0.3313, 0.5804], ["Si", 0.8374, 0.6644, 0.5826], ["Si", 0.8368, 0.1716, 0.5804], ["C", 0.1703, 0.6657, 0.5642], ["C", 0.3358, 0.0005, 0.5645], ["C", 0.1662, 0.1678, 0.5661], ["C", 0.3355, 0.5023, 0.5662], ["C", 0.5031, 0.8362, 0.5648], ["C", 0.4955, 0.3304, 0.567], ["C", 0.6713, 0.6703, 0.5677], ["C", 0.834, 0.0018, 0.5666], ["C", 0.6671, 0.1675, 0.5665], ["C", 0.8324, 0.4988, 0.5669], ["C", 0.002, 0.834, 0.5667], ["C", 0.0037, 0.3371, 0.5668], ["Si", 0.1671, 0.665, 0.5245], ["Si", 0.3347, 0.0011, 0.5244], ["Si", 0.1665, 0.1681, 0.5264], ["Si", 0.3335, 0.4998, 0.5264], ["Si", 0.5016, 0.8338, 0.5256], ["Si", 0.4988, 0.333, 0.5267], ["Si", 0.6675, 0.6671, 0.527], ["Si", 0.8333, 0.0008, 0.5266], ["Si", 0.6676, 0.1671, 0.5264], ["Si", 0.8322, 0.4988, 0.5269], ["Si", 0.9992, 0.833, 0.5253], ["Si", 0.0005, 0.3337, 0.527], ["C", 0.1667, 0.5, 0.5128], ["C", 0.3333, 0.8333, 0.5128], ["C", 0.1667, 1.0, 0.5128], ["C", 0.3333, 0.3333, 0.5128], ["C", 0.5, 0.6667, 0.5128], ["C", 0.5, 0.1667, 0.5128], ["C", 0.6667, 0.5, 0.5128], ["C", 0.8333, 0.8333, 0.5128], ["C", 0.6667, 1.0, 0.5128], ["C", 0.8333, 0.3333, 0.5128], ["C", 0.0, 0.6667, 0.5128], ["C", 0.0, 0.1667, 0.5128], ["Si", 0.1667, 0.5, 0.4727], ["Si", 0.3333, 0.8333, 0.4727], ["Si", 0.1667, 1.0, 0.4727], ["Si", 0.3333, 0.3333, 0.4727], ["Si", 0.5, 0.6667, 0.4727], ["Si", 0.5, 0.1667, 0.4727], ["Si", 0.6667, 0.5, 0.4727], ["Si", 0.8333, 0.8333, 0.4727], ["Si", 0.6667, 1.0, 0.4727], ["Si", 0.8333, 0.3333, 0.4727], ["Si", 0.0, 0.6667, 0.4727], ["Si", 0.0, 0.1667, 0.4727], ["C", 0.1667, 0.6667, 0.4594], ["C", 0.3333, 0.0, 0.4594], ["C", 0.1667, 0.1667, 0.4594], ["C", 0.3333, 0.5, 0.4594], ["C", 0.5, 0.8333, 0.4594], ["C", 0.5, 0.3333, 0.4594], ["C", 0.6667, 0.6667, 0.4594], ["C", 0.8333, 0.0, 0.4594], ["C", 0.6667, 0.1667, 0.4594], ["C", 0.8333, 0.5, 0.4594], ["C", 0.0, 0.8333, 0.4594], ["C", 0.0, 0.3333, 0.4594], ["Si", 0.1667, 0.6667, 0.4195], ["Si", 0.3333, 0.0, 0.4195], ["Si", 0.1667, 0.1667, 0.4195], ["Si", 0.3333, 0.5, 0.4195], ["Si", 0.5, 0.8333, 0.4195], ["Si", 0.5, 0.3333, 0.4195], ["Si", 0.6667, 0.6667, 0.4195], ["Si", 0.8333, 0.0, 0.4195], ["Si", 0.6667, 0.1667, 0.4195], ["Si", 0.8333, 0.5, 0.4195], ["Si", 0.0, 0.8333, 0.4195], ["Si", 0.0, 0.3333, 0.4195], ["C", 1.0, 0.5, 0.4063], ["C", 0.1667, 0.8333, 0.4063], ["C", 0.0, 0.0, 0.4063], ["C", 0.1667, 0.3333, 0.4063], ["C", 0.3333, 0.6667, 0.4063], ["C", 0.3333, 0.1667, 0.4063], ["C", 0.5, 0.5, 0.4063], ["C", 0.6667, 0.8333, 0.4063], ["C", 0.5, 1.0, 0.4063], ["C", 0.6667, 0.3333, 0.4063], ["C", 0.8333, 0.6667, 0.4063], ["C", 0.8333, 0.1667, 0.4063], ["Si", 1.0, 0.5, 0.3663], ["Si", 0.1667, 0.8333, 0.3663], ["Si", 0.0, 0.0, 0.3663], ["Si", 0.1667, 0.3333, 0.3663], ["Si", 0.3333, 0.6667, 0.3663], ["Si", 0.3333, 0.1667, 0.3663], ["Si", 0.5, 0.5, 0.3663], ["Si", 0.6667, 0.8333, 0.3663], ["Si", 0.5, 1.0, 0.3663], ["Si", 0.6667, 0.3333, 0.3663], ["Si", 0.8333, 0.6667, 0.3663], ["Si", 0.8333, 0.1667, 0.3663], ["C", 0.1667, 0.6667, 0.353], ["C", 0.3333, 0.0, 0.353], ["C", 0.1667, 0.1667, 0.353], ["C", 0.3333, 0.5, 0.353], ["C", 0.5, 0.8333, 0.353], ["C", 0.5, 0.3333, 0.353], ["C", 0.6667, 0.6667, 0.353], ["C", 0.8333, 0.0, 0.353], ["C", 0.6667, 0.1667, 0.353], ["C", 0.8333, 0.5, 0.353], ["C", 0.0, 0.8333, 0.353], ["C", 0.0, 0.3333, 0.353], ["H", 0.1667, 0.6667, 0.3304], ["H", 0.3333, 0.0, 0.3304], ["H", 0.1667, 0.1667, 0.3304], ["H", 0.3333, 0.5, 0.3304], ["H", 0.5, 0.8333, 0.3304], ["H", 0.5, 0.3333, 0.3304], ["H", 0.6667, 0.6667, 0.3304], ["H", 0.8333, 0.0, 0.3304], ["H", 0.6667, 0.1667, 0.3304], ["H", 0.8333, 0.5, 0.3304], ["H", 0.0, 0.8333, 0.3304], ["H", 0.0, 0.3333, 0.3304], ["Si", 0.0074, 0.5009, 0.9993], ["Si", 0.1633, 0.8337, 0.9977], ["Si", 0.9993, 0.0017, 0.9994], ["Si", 0.1615, 0.3266, 0.0004], ["Si", 0.3397, 0.6586, 0.9988], ["Si", 0.3352, 0.1698, 0.9963], ["Si", 0.5033, 0.501, 0.01], ["Si", 0.6651, 0.8385, 0.997], ["Si", 0.4976, 0.9986, 0.0001], ["Si", 0.6715, 0.3416, 0.9988], ["Si", 0.8359, 0.6704, 0.0016], ["Si", 0.8282, 0.1678, 0.9996], ["C", 0.1727, 0.6682, 0.012], ["C", 0.3322, 0.0018, 0.012], ["C", 0.1682, 0.1658, 0.0128], ["C", 0.3306, 0.4924, 0.0145], ["C", 0.5004, 0.8326, 0.0127], ["C", 0.5012, 0.3327, 0.0135], ["C", 0.6673, 0.6721, 0.0135], ["C", 0.8311, 0.001, 0.0126], ["C", 0.6635, 0.1684, 0.0129], ["C", 0.8391, 0.5035, 0.0133], ["C", 0.001, 0.8363, 0.0138], ["C", 0.9991, 0.3319, 0.0133], ["Si", 0.1681, 0.6679, 0.0522], ["Si", 0.3322, 0.0002, 0.0521], ["Si", 0.1666, 0.1655, 0.0526], ["Si", 0.3315, 0.4983, 0.0545], ["Si", 0.5003, 0.8339, 0.0526], ["Si", 0.4994, 0.3315, 0.0539], ["Si", 0.6678, 0.6693, 0.0541], ["Si", 0.8323, 0.0001, 0.0524], ["Si", 0.6662, 0.1671, 0.0527], ["Si", 0.8355, 0.5007, 0.0529], ["Si", 0.0013, 0.8341, 0.053], ["Si", 0.9994, 0.3323, 0.053], ["C", 0.1667, 0.5, 0.0664], ["C", 0.3333, 0.8333, 0.0664], ["C", 0.1667, 1.0, 0.0664], ["C", 0.3333, 0.3333, 0.0664], ["C", 0.5, 0.6667, 0.0664], ["C", 0.5, 0.1667, 0.0664], ["C", 0.6667, 0.5, 0.0664], ["C", 0.8333, 0.8333, 0.0664], ["C", 0.6667, 1.0, 0.0664], ["C", 0.8333, 0.3333, 0.0664], ["C", 0.0, 0.6667, 0.0664], ["C", 0.0, 0.1667, 0.0664], ["Si", 0.1667, 0.5, 0.1064], ["Si", 0.3333, 0.8333, 0.1064], ["Si", 0.1667, 1.0, 0.1064], ["Si", 0.3333, 0.3333, 0.1064], ["Si", 0.5, 0.6667, 0.1064], ["Si", 0.5, 0.1667, 0.1064], ["Si", 0.6667, 0.5, 0.1064], ["Si", 0.8333, 0.8333, 0.1064], ["Si", 0.6667, 1.0, 0.1064], ["Si", 0.8333, 0.3333, 0.1064], ["Si", 0.0, 0.6667, 0.1064], ["Si", 0.0, 0.1667, 0.1064], ["C", 0.1667, 0.6667, 0.1198], ["C", 0.3333, 0.0, 0.1198], ["C", 0.1667, 0.1667, 0.1198], ["C", 0.3333, 0.5, 0.1198], ["C", 0.5, 0.8333, 0.1198], ["C", 0.5, 0.3333, 0.1198], ["C", 0.6667, 0.6667, 0.1198], ["C", 0.8333, 0.0, 0.1198], ["C", 0.6667, 0.1667, 0.1198], ["C", 0.8333, 0.5, 0.1198], ["C", 0.0, 0.8333, 0.1198], ["C", 0.0, 0.3333, 0.1198], ["Si", 0.1667, 0.6667, 0.1596], ["Si", 0.3333, 0.0, 0.1596], ["Si", 0.1667, 0.1667, 0.1596], ["Si", 0.3333, 0.5, 0.1596], ["Si", 0.5, 0.8333, 0.1596], ["Si", 0.5, 0.3333, 0.1596], ["Si", 0.6667, 0.6667, 0.1596], ["Si", 0.8333, 0.0, 0.1596], ["Si", 0.6667, 0.1667, 0.1596], ["Si", 0.8333, 0.5, 0.1596], ["Si", 0.0, 0.8333, 0.1596], ["Si", 0.0, 0.3333, 0.1596], ["C", 1.0, 0.5, 0.1728], ["C", 0.1667, 0.8333, 0.1728], ["C", 0.0, 0.0, 0.1728], ["C", 0.1667, 0.3333, 0.1728], ["C", 0.3333, 0.6667, 0.1728], ["C", 0.3333, 0.1667, 0.1728], ["C", 0.5, 0.5, 0.1728], ["C", 0.6667, 0.8333, 0.1728], ["C", 0.5, 1.0, 0.1728], ["C", 0.6667, 0.3333, 0.1728], ["C", 0.8333, 0.6667, 0.1728], ["C", 0.8333, 0.1667, 0.1728], ["Si", 1.0, 0.5, 0.2128], ["Si", 0.1667, 0.8333, 0.2128], ["Si", 0.0, 0.0, 0.2128], ["Si", 0.1667, 0.3333, 0.2128], ["Si", 0.3333, 0.6667, 0.2128], ["Si", 0.3333, 0.1667, 0.2128], ["Si", 0.5, 0.5, 0.2128], ["Si", 0.6667, 0.8333, 0.2128], ["Si", 0.5, 1.0, 0.2128], ["Si", 0.6667, 0.3333, 0.2128], ["Si", 0.8333, 0.6667, 0.2128], ["Si", 0.8333, 0.1667, 0.2128], ["C", 0.1667, 0.6667, 0.2262], ["C", 0.3333, 0.0, 0.2262], ["C", 0.1667, 0.1667, 0.2262], ["C", 0.3333, 0.5, 0.2262], ["C", 0.5, 0.8333, 0.2262], ["C", 0.5, 0.3333, 0.2262], ["C", 0.6667, 0.6667, 0.2262], ["C", 0.8333, 0.0, 0.2262], ["C", 0.6667, 0.1667, 0.2262], ["C", 0.8333, 0.5, 0.2262], ["C", 0.0, 0.8333, 0.2262], ["C", 0.0, 0.3333, 0.2262], ["H", 0.1667, 0.6667, 0.2488], ["H", 0.3333, 0.0, 0.2488], ["H", 0.1667, 0.1667, 0.2488], ["H", 0.3333, 0.5, 0.2488], ["H", 0.5, 0.8333, 0.2488], ["H", 0.5, 0.3333, 0.2488], ["H", 0.6667, 0.6667, 0.2488], ["H", 0.8333, 0.0, 0.2488], ["H", 0.6667, 0.1667, 0.2488], ["H", 0.8333, 0.5, 0.2488], ["H", 0.0, 0.8333, 0.2488], ["H", 0.0, 0.3333, 0.2488], ["O", 0.3541, 0.9495, 0.8423], ["N", 0.1571, 0.8344, 0.9615], ["O", 0.4057, 0.454, 0.9039], ["O", 0.8189, 0.1738, 0.9654], ["Y", 0.6798, 0.6742, 0.6408], ["Ta", 0.7347, 0.2804, 0.7564], ["N", 0.6744, 0.8432, 0.9594], ["Ta", 0.9178, 0.9176, 0.6975], ["Y", 0.6541, 0.7224, 0.8314], ["O", 0.8053, 0.2317, 0.8339], ["O", 0.0975, 0.2483, 0.8049], ["Y", 0.2363, 0.1641, 0.7114], ["O", 0.7468, 0.4037, 0.9056], ["O", 0.6609, 0.3991, 0.7389], ["O", 0.9267, 0.9086, 0.8339], ["O", 0.8417, 0.176, 0.6145], ["O", 0.9956, 0.126, 0.7012], ["O", 0.6857, 0.0932, 0.9077], ["Y", 0.829, 0.4743, 0.825], ["O", 0.6491, 0.3261, 0.615], ["Y", 0.0858, 0.8337, 0.8296], ["N", 0.8298, 0.6866, 0.9661], ["N", 0.9637, 0.8298, 0.7274], ["Y", 0.1384, 0.7915, 0.6979], ["O", 0.9863, 0.3537, 0.6616], ["O", 0.7507, 0.6027, 0.8483], ["O", 0.3467, 0.6901, 0.6121], ["N", 0.9551, 0.0056, 0.9089], ["O", 0.6573, 0.6685, 0.7844], ["Y", 0.317, 0.7859, 0.9446], ["O", 0.3999, 0.2562, 0.8087], ["Ta", 0.8314, 0.8335, 0.9445], ["O", 0.7347, 0.7632, 0.6852], ["O", 0.6095, 0.0744, 0.7594], ["Ta", 0.2657, 0.8478, 0.8783], ["N", 0.8605, 0.6779, 0.6186], ["O", 0.938, 0.556, 0.6929], ["O", 0.7297, 0.8956, 0.8653], ["N", 0.7575, 0.7132, 0.9062], ["N", 0.2241, 0.5183, 0.7172], ["Y", 0.0946, 0.8537, 0.6303], ["Y", 0.5346, 0.03, 0.7099], ["Y", 0.8589, 0.0701, 0.8189], ["O", 0.9415, 0.3617, 0.7568], ["N", 0.3626, 0.7509, 0.8982], ["Y", 0.9716, 0.3635, 0.7053], ["N", 0.1641, 0.6637, 0.8524], ["O", 0.9505, 0.6699, 0.7999], ["N", 0.057, 0.9219, 0.6726], ["O", 0.5274, 0.5569, 0.726], ["O", 0.3086, 0.1204, 0.6135], ["O", 0.5916, 0.8985, 0.8134], ["Y", 0.5514, 0.1568, 0.8239], ["O", 0.325, 0.2959, 0.6779], ["O", 0.033, 0.3525, 0.8978], ["Y", 0.1837, 0.4456, 0.764], ["O", 0.346, 0.6479, 0.7813], ["Y", 0.615, 0.4766, 0.8845], ["Y", 1.0, 0.1697, 0.6409], ["N", 0.1835, 0.3401, 0.6182], ["Y", 0.6126, 0.8678, 0.9057], ["Y", 0.2545, 0.5229, 0.8814], ["O", 0.5067, 0.5068, 0.6141], ["Ta", 0.421, 0.6269, 0.7062], ["Y", 0.8381, 0.4447, 0.6424], ["Ta", 0.8969, 0.8643, 0.8812], ["Y", 0.4339, 0.3128, 0.6395], ["O", 0.3231, 0.0115, 0.7121], ["O", 0.5786, 0.9759, 0.6689], ["Y", 0.1911, 0.5342, 0.6424], ["O", 0.6237, 0.3057, 0.8565], ["N", 0.0815, 0.8513, 0.8791], ["Y", 0.7365, 0.5604, 0.7048], ["O", 0.6519, 0.4732, 0.6644], ["O", 0.482, 0.9868, 0.6127], ["O", 0.0158, 0.4963, 0.9649], ["N", 0.3647, 0.6307, 0.9643], ["O", 0.4921, 0.9868, 0.9651], ["N", 0.6469, 0.8453, 0.6174], ["N", 0.3522, 0.1944, 0.9599], ["Y", 0.8657, 0.5308, 0.9425], ["O", 0.7383, 0.2356, 0.7141], ["Y", 0.9055, 0.8157, 0.7736], ["Y", 0.9808, 0.2008, 0.9375], ["Y", 0.5383, 0.4365, 0.7709], ["Y", 0.3894, 0.442, 0.9496], ["Y", 0.8109, 0.2722, 0.8813], ["O", 0.23, 0.7783, 0.6576], ["Y", 0.1783, 0.0124, 0.935], ["O", 0.3519, 0.9948, 0.9093], ["O", 0.1668, 0.3274, 0.9653], ["O", 0.436, 0.6643, 0.6659], ["Y", 0.5911, 0.8436, 0.7689], ["O", 0.4925, 0.81, 0.7241], ["O", 0.4308, 0.6061, 0.8457], ["Ta", 0.4995, 0.8574, 0.6374], ["O", 0.0034, 0.9977, 0.6139], ["N", 0.9958, 0.008, 0.9631], ["N", 0.0288, 0.5421, 0.6153], ["N", 0.2813, 0.2862, 0.757], ["Ta", 0.2199, 0.1819, 0.7915], ["N", 0.6803, 0.3397, 0.791], ["O", 0.1349, 0.9783, 0.7892], ["Y", 0.3555, 0.7328, 0.8237], ["N", 0.6729, 0.3625, 0.9635], ["O", 0.8272, 0.9689, 0.7772], ["Y", 0.5595, 0.1729, 0.9379]]}, "definitions": "The barrier for holes is the channel's valence edge less the insulator's, and that for electrons is the insulator's conduction edge less the channel's. By our own rule, the glass's valence edge passes over one filled level for every 20 anions, which in oxides usually puts it 0.2 to 0.7 eV under the highest, and with nitrogen can put it further. Its conduction edge passes over up to as many empty levels that are spread over fewer than ten atoms.", "run_times": ["r²SCAN and HSE06 on the channel's crystal (8 atoms): 8 s on 16 vCPUs (Intel Xeon).", "melt, quench and vibrations of the glass with PET-MAD, 6 runs (99 atoms): 2,468 to 2,972 s each on 4 vCPUs (AMD EPYC).", "r²SCAN relaxation of the glass in the DFT code, 6 runs (99 atoms): 147 to 1,969 s each on 16 vCPUs (AMD EPYC, Intel Xeon).", "levels of the glass in the DFT code, once with HSE06 and twice with dielectric-dependent PBE0, 6 runs (99 atoms): 269 to 788 s each on 16 vCPUs (Intel Xeon).", "melt and quench of the insulator on the channel with PET-MAD, 10 runs (275 atoms): 1,098 to 1,495 s each on 16 vCPUs (AMD EPYC).", "r²SCAN relaxation of the stack in the DFT code, 10 runs (371 atoms): 267 to 527 s each on 16 vCPUs (AMD EPYC, Intel Xeon)."]}